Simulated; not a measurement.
{"formula": "InSe3", "space_group": "P1", "property": "point defect", "of": {"defect": "I on Se's site", "site": ["Se", "1a", 0.5559, 0.9015, 0.8641]}, "method": {"name": "HSE06 supercell at one k-point, with the atoms held where r²SCAN+rVV10 left them after a search in PBEsol, and corrected for its size", "program": "VASP 6.6.1, with our DFT code for the band gap and the permittivities, and pydefect 0.10.1 for the correction"}, "notes": ["Only the nearest neighbours are listed, so longer bonds may be left out."], "caution": "Some of these results are doubtful; see the notes after them.", "structure": {"cell": {"a": 4.102, "b": 7.622, "c": 8.078, "alpha": 67.22, "beta": 84, "gamma": 81}, "sites": [["In", "1a", 0, 0, 0], ["In", "1a", 0.4339, 0.4613, 0.7293], ["Se", "1a", 0.2597, 0.8247, 0.5396], ["Se", "1a", 0.4144, 0.5359, 0.2465], ["Se", "1a", 0.4706, 0.2672, 0.5252], ["Se", "1a", 0.5559, 0.9015, 0.8641], ["Se", "1a", 0.9059, 0.3609, 0.9621], ["Se", "1a", 0.9793, 0.7258, 0.347]], "relaxed_in": "r²SCAN+rVV10", "starting_structure": "a calculated one from the Alexandria database"}, "values": {"host_band_gap_eV": 1.4, "stable_charges": [1, -1], "transition_levels": [{"charges": "+1/-1", "above_valence_band_eV": 1.02, "below_conduction_band_eV": 0.38}]}, "ground_state": {"method": "r²SCAN+rVV10", "program": "our DFT code", "energy_above_hull_meV_per_atom": 85, "magnetic_order": "none"}, "notes_on_the_results": {"notes": ["Charges from +1 to −1 were calculated, in a supercell of 48 atoms whose images lie 10.9 Å apart. There, at one mean-value k-point, away from Γ, VASP relaxed 14 defect structures with PBEsol, and then, with r²SCAN+rVV10, the best at each charge that the defect held. A relaxation stops, often at its first step in the second functional, once it is predicted to gain under 4 meV more in the first or 8 meV in the second, and that gain is counted. One that runs out of steps may have up to 50 meV left. The size correction (after Kumagai and Oba) uses a static permittivity of 8.7 to 19.7 by axis. Of three sites it is on the one that is lowest at a charge of +1, by 0.21 and 0.24 eV in PBEsol. Its other charges were started only there, and on another site its levels may differ. Of the six sites that Se has, only three were calculated.", "VASP then ran HSE06 on four of the defect's structures and on the perfect cell, with the atoms held. Those are the states that were stable in r²SCAN or might become so, and the hybrid hasn't tested any other charge. The valence-band top is the perfect cell's highest level, moved by r²SCAN's step from its k-point to the true top, and the gap of 1.4 eV is HSE06's by our DFT code.", "As the Fermi level rises through the gap, the defect's charge goes from +1 to −1. (+1/−1) lies 1.02 eV above the valence-band top and 0.38 eV below the conduction-band bottom. It takes more than one electron at once (negative U), and there the charge 0 lies 0.24 eV higher.", "Counting from the valence-band top, the study from r²SCAN+rVV10's energies, in the same gap, has (+1/−1) at 0.91 eV.", "At a charge of +1, it has 2 In at 2.87 Å and 3 Se at 3.23 to 3.42 Å, where Se had 2 In at 2.56 Å and 3 Se at 3.06 to 3.33 Å. At a charge of −1, it has 1 In at 2.77 Å and 1 Se at 3.26 Å, where Se had 2 In at 2.56 Å and 1 Se at 3.06 Å (of which 1 In is now 3.51 Å away), and lies 0.5 Å off the site, and one In atom has moved 1.5 Å away from the defect's site.", "Not every starting structure settled in the search for a distortion that traps an electron at a charge of +1, so a lower state at a charge of 0 may have been missed.", "The remaining notes are on the crystal's structure and ground state.", "Another structure of this formula, one from Alexandria in space group P1 too but with its atoms arranged differently, lies 22 meV per atom below the crystal.", "At its size, the gap in r²SCAN+rVV10 is typically 20 to 40% too narrow, by our tests, and can be under half the real one."], "on_the_method": {"known_error": "Twenty donors' levels were 0.13 eV from measured ones on average, but the eight deeper than 0.1 eV were 0.3 off and the worst 1.2."}}, "run_times": {"this_property": ["Our DFT code, r²SCAN single point (8 atoms, 48 k-points): 16 s on 4 vCPUs (AMD EPYC).", "Our DFT code, r²SCAN single point (8 atoms, 180 k-points): 14 s on 16 vCPUs (AMD EPYC).", "Our DFT code, r²SCAN single point with band energies (8 atoms, 96 k-points, bands at 298 k-points): 22 s on 16 vCPUs (AMD EPYC).", "Our DFT code, r²SCAN single point with band energies (8 atoms, 96 k-points, bands at 22 k-points): 32 s on 4 vCPUs (AMD EPYC).", "Our DFT code, HSE06 single point with band energies (8 atoms, 72 k-points, bands at 5 k-points): 6.3 min on 16 vCPUs (Intel Xeon).", "Our DFT code, r²SCAN single point with band energies (8 atoms, 96 k-points, bands at 4 k-points): 28 s on 4 vCPUs (Intel Xeon).", "Our DFT code, r²SCAN DFPT Γ-point phonons, permittivity and Born charges with their ground state (8 atoms, 96 k-points, further k-points of its own for the field's response): 4.1 min on 16 vCPUs (Intel Xeon).", "pydefect, finite-size charge corrections, 18 runs: 2 to 3 s each on 4 vCPUs, summing to 40 s.", "Its runs, timed or not, include those on the perfect crystal, and the semilocal search for the defect's structures."]}}